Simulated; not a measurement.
{"formula": "Ba7Ca2Mn5O20", "space_group": "R-3m", "property": "phonon spectrum", "method": {"name": "harmonic phonons by finite displacements in r²SCAN+U", "program": "Our DFT code for the forces and phonopy 4.13 for the dynamical matrices, with our own scripts for the force constants, their interpolation and the sums", "known_error": "In our tests of r²SCAN, 11 of 136 crystals with a measured structure had an imaginary mode, and in 7 crystals whose lowest mode was at 20i to 73i cm⁻¹, VASP's lay within 9 cm⁻¹ of it. Those tests had phonopy's usual interpolation, and not this one, which hasn't been tested against measurement. It's least sure for the softest sound waves, which it can make too stiff or too soft, above all in layers, chains or molecules."}, "notes": ["The force constants are from frozen waves at 6 distinct wavevectors, on a superlattice that is at least 11 Å across.", "Its magnetic state has less symmetry than its space group, as has any distortion that comes with it, which can split modes, and where it makes two kinds of one named point, the softer is listed.", "The LO–TO splitting is from Born charges and ε∞ found by perturbation theory in our DFT code with PBEsol+U, on the crystal as relaxed in PBEsol+U, with a U of 3.9 eV on Mn, so the longitudinal modes and the highest frequency are less sure than the rest.", "The optical frequencies at Γ are without the shift of the longitudinal modes.", "The zone's boundary is listed only where a wave doubles the cell.", "A negative frequency is an imaginary one.", "Wavevectors q are in the reciprocal axes of the conventional cell.", "The remaining notes are on the crystal's structure and ground state.", "In our tests on oxides, the gap in r²SCAN with a U missed measured ones by 0.5 eV on average, and was about as often too wide as too narrow.", "r²SCAN+U can choose the wrong magnetic order, or give one to a crystal that really has none."], "caution": "Some of these results are doubtful; see the notes after them.", "values": {"has_imaginary_modes": true, "most_imaginary_frequency_cm-1": -29, "most_imaginary_at": "Γ", "highest_frequency_cm-1": 901, "optical_frequencies_at_gamma_cm-1": [-29, -29, 46, 46, 62, 62, 74, 83, 84, 89, 89, 98, 98, 101, 101, 107, 107, 110, 110, 117, 119, 120, 126, 126, 129, 129, 130, 131, 138, 138, 139, 141, 149, 149, 152, 158, 160, 160, 179, 216, 224, 229, 229, 251, 252, 259, 267, 267, 269, 305, 305, 310, 310, 313, 313, 325, 325, 332, 340, 340, 343, 343, 345, 348, 348, 378, 378, 379, 389, 399, 399, 420, 421, 425, 425, 443, 455, 526, 528, 528, 542, 542, 560, 595, 596, 598, 598, 632, 643, 718, 747, 759, 759, 761, 761, 820, 823, 844, 882], "highest_longitudinal_frequency_at_gamma_cm-1": 897, "frequencies_at_zone_boundary_cm-1": {"q = (0, 0, 3/2)": [-29, -29, 25, 25, 28, 28, 47, 66, 73, 73, 83, 83, 84, 84, 93, 101, 101, 103, 104, 104, 111, 111, 114, 117, 122, 127, 127, 128, 128, 132, 132, 137, 138, 139, 141, 146, 146, 155, 162, 162, 179, 187, 216, 226, 229, 229, 251, 252, 259, 266, 266, 278, 305, 305, 312, 312, 312, 312, 325, 325, 332, 340, 340, 343, 343, 348, 348, 370, 378, 378, 380, 399, 399, 404, 420, 421, 425, 425, 444, 465, 528, 528, 542, 542, 556, 560, 595, 596, 598, 598, 643, 662, 746, 748, 759, 759, 761, 761, 822, 823, 844, 901], "q = (1/2, 0, 1/2)": [14, 52, 62, 68, 75, 77, 77, 78, 85, 85, 86, 88, 90, 96, 97, 98, 102, 103, 107, 114, 114, 120, 122, 124, 126, 130, 137, 142, 142, 144, 150, 159, 159, 160, 165, 171, 176, 179, 187, 192, 192, 206, 226, 231, 234, 242, 243, 247, 264, 265, 277, 280, 291, 296, 299, 302, 313, 319, 320, 322, 330, 337, 342, 343, 344, 346, 356, 367, 370, 371, 380, 386, 397, 410, 417, 425, 432, 439, 448, 453, 464, 507, 527, 542, 565, 566, 596, 598, 604, 628, 660, 666, 697, 708, 757, 759, 791, 797, 821, 831, 846, 852], "q = (0, 1/2, 1)": [14, 50, 62, 68, 74, 76, 78, 79, 86, 86, 87, 87, 94, 96, 97, 98, 102, 103, 105, 108, 115, 120, 121, 122, 126, 134, 135, 137, 145, 148, 154, 154, 155, 159, 173, 173, 179, 180, 184, 190, 193, 206, 224, 231, 232, 241, 243, 248, 265, 265, 278, 281, 291, 296, 299, 302, 310, 318, 322, 329, 329, 330, 342, 343, 343, 348, 362, 364, 370, 371, 380, 386, 397, 410, 417, 425, 428, 440, 448, 455, 465, 506, 527, 542, 565, 566, 596, 598, 604, 628, 660, 666, 697, 708, 757, 759, 791, 797, 821, 831, 846, 852]}, "dispersion_cm-1": {"(ζ, 0, 0)": {"ζ = 0": [-29, -20, 0, 0, 0, 46, 46, 62, 69, 74, 83, 84, 89, 89, 98, 100, 101, 101, "…", 800, 820, 823, 844, 882], "ζ = 3/4*": [-13, 47, 50, 51, 57, 67, 72, 77, 77, 79, 84, 86, 92, 97, 100, "…", 807, 821, 823, 843, 868], "ζ = 1*": [-29, -29, 17, 17, 35, 35, 37, 70, 70, 71, 83, 84, 85, 85, 94, 100, "…", 761, 823, 823, 844, 900], "ζ = 3/2": [14, 50, 62, 68, 74, 76, 78, 79, 86, 86, 87, 87, 94, 96, 97, "…", 797, 821, 831, 846, 851]}, "(ζ, ζ, 0)": {"ζ = 0": [-29, -20, 0, 0, 0, 46, 46, 62, 69, 74, 83, 84, 89, 89, 98, 100, 101, 101, "…", 800, 820, 823, 844, 882], "ζ = 1/3*": [35, 36, 63, 64, 66, 83, 84, 84, 84, 86, 88, 93, 95, 96, 101, "…", 798, 798, 815, 831, 846, 846], "ζ = 1/2": [14, 50, 62, 68, 74, 76, 78, 79, 86, 86, 87, 87, 94, 96, 97, "…", 797, 821, 831, 846, 851]}, "(0, 0, ζ)": {"ζ = 0": [-29, -29, 0, 0, 0, 46, 46, 62, 62, 78, 83, 84, 89, 89, 98, 98, 101, 101, "…", 761, 823, 823, 844, 897], "ζ = 3/4*": [-29, -29, 13, 13, 29, 39, 39, 68, 68, 74, 83, 84, 86, 86, 96, 100, "…", 761, 823, 823, 844, 899], "ζ = 3/2": [-29, -29, 25, 25, 28, 28, 47, 66, 73, 73, 83, 83, 84, 84, 93, 101, 101, "…", 761, 822, 823, 844, 901]}}, "density_of_states": {"bin_width_cm-1": 50, "percent_of_modes": [2, 12, 16, 10, 5, 7, 12, 7, 6, 2, 3, 3, 3, 2, 1, 3, 4, 1], "percent_imaginary": 0.3}, "mean_frequency_cm-1": null, "zero_point_energy_meV_per_atom": null, "vibrational_entropy_J_per_K_mol_atoms": null, "isochoric_heat_capacity_J_per_K_mol_atoms": null}, "structure": {"cell": {"a": 5.821, "c": 51.426}, "sites": [["Ba", "3a", 0, 0, 0], ["Ba", "6c", 0, 0, 0.1457], ["Ba", "6c", 0, 0, 0.2269], ["Ba", "6c", 0, 0, 0.3882], ["Ca", "6c", 0, 0, 0.0745], ["Mn", "3b", 0, 0, 0.5], ["Mn", "6c", 0, 0, 0.3029], ["Mn", "6c", 0, 0, 0.4509], ["O", "6c", 0, 0, 0.3351], ["O", "18h", 0.1465, 0.8535, 0.4767], ["O", "18h", 0.1528, 0.8472, 0.5691], ["O", "18h", 0.1578, 0.8422, 0.7089]], "relaxed_in": "r²SCAN+U (U = 1.7 eV on Mn)", "starting_structure": "a calculated one from the Materials Project"}, "ground_state": {"method": "r²SCAN+U", "program": "our DFT code", "energy_above_hull_meV_per_atom": 0, "magnetic_order": "antiferromagnetic"}, "notes_on_the_results": {"notes": ["For the interpolation, each force constant, apart from the dipoles' part, which is summed by Ewald's method, is shared among its pair's periodic images, with weights that fall as the seventh power of their distance, and the shares are then adjusted to meet Born and Huang's conditions of rotational invariance and zero stress. That leaves the modes at the superlattice's own wavevectors as they were calculated.", "There are imaginary modes at 2 of the 6 wavevectors that were calculated. The lowest calculated mode is 29i cm⁻¹ at Γ. It has 65% of its kinetic energy on Ba and 33% on O, and moves the atoms mostly perpendicular to c. O moves furthest. So the crystal would distort at 0 K, unless zero-point motion prevents it. Heat can make such a structure stable, which harmonic phonons can't show.", "The sums over the modes don't count as values, since they need every mode to be real. With every imaginary mode, which is 0.3% of all, taken as a real one of the same size, the sums over the zone give a mean frequency of 318 cm⁻¹, a zero-point energy of 59.0 meV per atom, and at 298 K an entropy of 24.3 and a heat capacity of 19.9 J/(K·mol of atoms). The lowest gap in the spectrum runs from 206 to 216 cm⁻¹.", "The forces are those of its calculated antiferromagnetic order at 0 K.", "The dispersion's lines are in the reciprocal axes of the conventional cell, and run from Γ up to the wave that doubles the primitive cell. A point with * is interpolated, which is least sure for the lowest branches, and can make a real mode imaginary, or an imaginary one real. At ζ = 0 the longitudinal modes have their shift for that direction. The moments make some equivalent directions unlike. Each line is only one of those, and its indices don't say which. Only the lowest and the highest modes are listed, and … stands for the rest."]}, "run_times": {"this_property": ["Our DFT code, r²SCAN+U single point, 269 runs (spin-polarised): from 1.9 min (68 atoms, 32 k-points) to 13 min (136 atoms, 16 k-points) on 16 vCPUs (AMD EPYC), summing to 25 h.", "Our DFT code, PBEsol+U single point, 3 runs (68 atoms, spin-polarised): from 19 s to 54 s (both of those: 12 k-points) on 16 vCPUs (AMD EPYC), summing to 2.1 min.", "Our DFT code, PBEsol+U search for the lowest filling of the orbitals (68 atoms, 4 k-points, spin-polarised, light settings): 69 s on 4 vCPUs (AMD EPYC).", "Our DFT code, PBEsol+U relaxation (68 atoms, 12 k-points, spin-polarised, 7 steps): 47 s on 16 vCPUs (AMD EPYC).", "Our DFT code, PBEsol+U single point with band energies, 2 runs (68 atoms, 40 k-points, spin-polarised): 83 s (bands at 26 k-points) and 1.9 min (bands at 45 k-points) on 16 vCPUs (AMD EPYC).", "Our DFT code, PBEsol+U DFPT permittivity and Born charges with their ground state (68 atoms, 30 k-points, 48-point k-mesh for the field's response in a reduced basis, spin-polarised): 65 min on 32 vCPUs (Intel Xeon).", "phonopy, phonon spectrum and thermal properties from given force constants (34 atoms): 15 s on 4 vCPUs (AMD EPYC).", "phonopy, phonon spectrum and thermal properties from given force constants (34 atoms): 3.2 min on 1 vCPU (Intel Xeon).", "phonopy, phonon density of states from given force constants (34 atoms): 57 s on 1 vCPU (Intel Xeon).", "phonopy, phonon dispersion from given force constants (34 atoms): 2 s on 1 vCPU (Intel Xeon).", "Together these used 437 vCPU-hours."]}}